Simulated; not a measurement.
{"film": "amorphous InGaZnO₄ of low density (5.53 g/cm³)", "defect": "one H in an oxygen vacancy", "method": "Plane-wave PAW DFT in VASP 6.6.1, with the potentials In_d, Ga_d_GW, Zn, O and H, at 450 eV, in a periodic amorphous cell of about 72 metal atoms, made self-consistent at the one k-point (¼, ¼, ¼). Each run begins with a rough one in PBEsol, which in a charged cell gives a BRMIX warning, as it starts from neutral atoms. Every run is a single point at a structure that r²SCAN relaxed in our DFT code, in a cell that a learned potential had quenched. A defect's structure is a minimum from a search about one site. It needn't be the lowest there, nor its charge the stable one. The cell has one defect for about 100 O, and a uniform background cancels any charge. Its O are matched to the perfect film's by the least movement, which also names any vacant site, and a distance from the defect is from the nearest of that site and its H. r²SCAN and LAK are meta-GGAs, and HSE06 is a screened hybrid. A quadrupole coupling, as NMR sees it, is C_Q = eQV_zz/h, where V_zz is the largest principal value in size of the electric field gradient at the nucleus, with the atoms at rest and no spin. η is that tensor's asymmetry, from 0 to 1, and near 1 the sign of C_Q means little. Q is 2.85783 for ²H, −25.58 for ¹⁷O, 772 for ¹¹⁵In, 107 for ⁷¹Ga and 122 for ⁶⁷Zn, in mb (Pyykkö, Mol. Phys. 116, 1328, 2018), the last good to 8%. The cores are frozen, so their polarisation is left out. The atoms described are any H, any hydroxyl's O, the nearest metal to any H on metal and, where electrons are trapped, the nearby metal or pair of metals whose spheres gain most s electrons in r²SCAN. Beside an H, those must also match the metals that hold the electrons in our DFT code. If that leaves no O or no metal, the most changed one is added, which is that within 4 Å whose 1s level the defect moves most, up or down. In, Ga and Zn count as bonded to O within 2.65, 2.35 and 2.5 Å, and to H within 2.45, 2.2 and 2.25, and H to O within 1.3.", "film's_making": "The film is modelled by 8 cubic, periodic and stoichiometric cells of 168 atoms, with no surface and no hydrogen of their own. A learned potential cooled each from a melt, at 10 K/ps from 1,900 to 700 K, in a swollen box that it then released, which left it less dense, with wider voids. r²SCAN relaxed the cells to zero pressure, though a cube keeps a shear stress of about 1 GPa, and aged them: it put a vacancy (neutral, and +2) or a proton at each O, or a hydride beside each metal atom, relaxed, undid that and relaxed again, and kept any form that was over 0.04 eV lower with no O–O or metal–metal bond. A wider search can still find lower ones. A sputtered or ALD film isn't made so, and its structure may differ.", "known_errors": "Against PySCF's r²SCAN with all electrons in 11 small molecules, the gradients at In, Ga and Zn were on average 10 to 12% too small with the usual potentials, and 2 to 4% with semicore ones, which free the next s and p shells. With either they were about 4% too small at O, and 3% too large at H. In four cells of amorphous InGaZnO₄, semicore potentials raised In's by 10%, Ga's by 9% and Zn's by 4%. No value here is corrected for that. In five defects' cells with the usual potentials, a cutoff of 600 eV or four k-points moved an element's in r²SCAN by under 1% on average. No larger cell was tried, and no second code has repeated a film.", "lab_check": "Against seven measured couplings of Zn, Ga and O in crystalline oxides and hydroxides, r²SCAN's median miss was 20%, which misses our bar of 15%, LAK's 20% and HSE06's 18%. r²SCAN's were 20 to 26% too small at three Ga, 43% at the one Zn, and up to 17% too large at three O. With semicore potentials, which we tried afterwards, its median miss was 18%. We found none at In or H, or in a film.", "series": "Quadrupole couplings: single H atoms in oxygen vacancies in amorphous InGaZnO₄ of low density (5.53 g/cm³)", "cell": {"name": "cell 4, site 114", "atoms_with_no_defect": "In24 Ga24 Zn24 O96", "side_Å": 13.16, "film's_density_g/cm³": 5.53}, "charge": "−1", "hydrogen_is": "H on metal", "metals_about_the_vacant_site_in_the_perfect_film": "InGa2Zn", "atoms_within_4_Å_of_the_defect_or_described_below,_by_their_numbers_in_this_cell,_xyz_in_Å": "the vacant site: -0.17 -0.40 0.23; H 167: 0.00 0.00 0.00; Ga 35: 1.39 -0.42 -0.63; O 147: -2.27 -1.03 0.24; Ga 24: -2.28 0.78 -0.47; In 22: 0.87 -0.01 2.43; O 134: 2.24 -0.84 1.00; Zn 66: -1.61 -2.23 -1.14; O 105: 2.19 1.20 -1.22; O 96: -0.01 1.81 2.11; O 128: -1.22 2.10 -1.38; O 77: 1.45 -1.42 -2.11; Zn 53: -1.62 -2.18 2.04; Zn 69: 0.73 2.38 -1.72; O 94: -0.09 -1.68 3.02; O 156: -2.97 1.32 1.14; O 104: -0.23 -3.65 -1.17; Ga 33: -1.85 2.04 2.34; In 8: -0.51 -1.58 -3.31; O 98: -2.05 -3.73 0.96", "about_this_form": ["A wider search in r²SCAN has since found a lower form at this site and charge.", "In r²SCAN this form's highest filled level lies over the conduction edge or within 0.3 eV of it, so in a larger cell the band may take its electrons.", "Its H is bonded as at charge +1, and metals nearby trap the two further electrons. Except in Ga-rich films with no In, such forms nearly always lie over their site's form at +1 in HSE06, even with the Fermi level at the conduction edge.", "The film doesn't go back once this defect is undone, so its changes include a lasting rearrangement."], "nuclei": [{"nucleus": "²H of atom 167", "is": "an H on metal", "neighbours_(and_how_many_O_each_metal_has)": "Ga at 1.58 Å (3 O); nearest O at 2.50 and 2.59 Å", "C_Q_MHz": {"r²SCAN": 0.07, "LAK": 0.073, "HSE06": 0.071}, "η": {"r²SCAN": 0.18, "LAK": 0.19, "HSE06": 0.18}}, {"nucleus": "¹⁷O of atom 98", "is": "the most changed O within 4 Å", "neighbours_(and_how_many_O_each_metal_has)": "Zn at 1.93 Å (4 O), Zn at 1.97 Å (4 O), Zn at 2.00 Å (4 O), Zn at 2.01 Å (5 O)", "from_the_defect_Å": 3.9, "in_the_perfect_film": "Zn at 2.00 Å (4 O), Zn at 2.00 Å (4 O), Zn at 2.06 Å (4 O), Zn at 2.15 Å (4 O), Zn at 2.31 Å (4 O)", "moved_from_there_Å": 0.33, "in_the_perfect_film_in_r²SCAN": {"C_Q_MHz": 2.78, "η": 0.5}, "C_Q_MHz": {"r²SCAN": -1.77, "LAK": -1.63, "HSE06": -1.8}, "η": {"r²SCAN": 0.84, "LAK": 0.91, "HSE06": 0.83}}, {"nucleus": "⁷¹Ga of atom 35", "is": "the nearest metal to an H on metal", "neighbours": "O at 1.78, 1.89 and 1.90 Å; H at 1.58 Å; nearest metal Zn at 3.07 Å", "from_the_defect_Å": 1.58, "in_the_perfect_film": "O at 1.80, 1.86, 1.86 and 1.87 Å; nearest metal Zn at 3.01 Å", "moved_from_there_Å": 0.1, "in_the_perfect_film_in_r²SCAN": {"C_Q_MHz": -17.5, "η": 0.98}, "C_Q_MHz": {"r²SCAN": -25.4, "LAK": -25.3, "HSE06": -26.7}, "η": {"r²SCAN": 0.34, "LAK": 0.35, "HSE06": 0.34}}, {"nucleus": "¹¹⁵In of atom 8", "is": "a metal with a share of the trapped electrons", "neighbours": "O at 2.13, 2.19, 2.20 and 2.31 Å; nearest metal Zn at 2.52 Å", "from_the_defect_Å": 3.7, "in_the_perfect_film": "O at 2.11, 2.13, 2.14, 2.15 and 2.17 Å; nearest metal Zn at 3.06 Å", "moved_from_there_Å": 0.13, "s_electrons_gained_in_r²SCAN": 0.2, "in_the_perfect_film_in_r²SCAN": {"C_Q_MHz": 181, "η": 0.6}, "C_Q_MHz": {"r²SCAN": -295, "LAK": -311, "HSE06": -328}, "η": {"r²SCAN": 0.18, "LAK": 0.16, "HSE06": 0.18}}, {"nucleus": "⁶⁷Zn of atom 66", "is": "a metal with a share of the trapped electrons", "neighbours": "O at 1.94, 1.98 and 2.13 Å; nearest metal In at 2.52 Å", "from_the_defect_Å": 2.7, "in_the_perfect_film": "O at 1.94, 1.98, 2.00 and 2.02 Å; nearest metal Zn at 2.94 Å", "moved_from_there_Å": 1.05, "s_electrons_gained_in_r²SCAN": 0.06, "in_the_perfect_film_in_r²SCAN": {"C_Q_MHz": 19.1, "η": 0.89}, "C_Q_MHz": {"r²SCAN": -22.9, "LAK": -22.9, "HSE06": -23.0}, "η": {"r²SCAN": 0.43, "LAK": 0.48, "HSE06": 0.55}}], "other_atoms_within_4_Å": {"columns": "the atom (and its neighbours), its distance from the defect in Å, C_Q in MHz in the perfect film in r²SCAN, the same here in r²SCAN, LAK and HSE06, and η here in r²SCAN", "rows": ["O 147 (GaZn3, was InGaZn2) 2.19 -3.95 3.45 3.24 3.52 0.64", "Ga 24 (4 O, was 5 O) 2.45 6.6 20.0 20.1 20.5 0.61", "In 22 (4 O, was 5 O) 2.47 -216 -234 -231 -249 0.09", "O 134 (InGa2) 2.57 5.74 5.84 5.33 6.09 0.24", "O 105 (Ga2Zn) 2.78 5.40 5.02 4.68 5.17 0.81", "O 96 (InGaZn) 2.78 4.86 5.03 4.67 5.21 0.50", "O 128 (Ga2Zn) 2.79 5.36 5.88 5.55 6.07 0.73", "O 77 (InGaZn) 2.92 4.75 -4.56 -4.38 -4.83 0.83", "Zn 53 (4 O) 2.93 29.4 29.8 30.2 30.2 0.67", "Zn 69 (4 O) 3.03 -22.0 -22.2 -22.5 -23.4 0.64", "O 94 (InZn2) 3.08 4.94 5.53 5.00 5.80 0.18", "O 156 (Ga2Zn) 3.41 6.43 4.97 4.69 5.17 0.54", "O 104 (GaZn2) 3.54 3.97 -4.73 -4.45 -4.91 0.81", "Ga 33 (4 O) 3.61 -10.2 -13.4 -13.4 -14.2 0.25"]}, "run_times": ["r²SCAN ground state, with core levels and field gradients, in VASP, 2 runs (168 atoms): 571 to 605 s each on 16 vCPUs (AMD EPYC, Intel Xeon).", "LAK ground state, with core levels and field gradients, in VASP (168 atoms): 623 s on 16 vCPUs (AMD EPYC).", "HSE06 ground state, with core levels and field gradients, in VASP (168 atoms): 3,038 s on 16 vCPUs (AMD EPYC)."]}